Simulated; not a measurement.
{"formula": "RbCuMgS2", "space_group": "Cmme", "property": "band gap", "method": {"name": "HSE06, without phonons or spin–orbit coupling, but for the values that name the coupling", "program": "dft", "known_error": "In our tests on 80 compounds of Cu or Ag, HSE06 missed the measured gap by 0.35 eV on average, and was usually too narrow."}, "notes": ["Coordinates of k are in the reciprocal axes of the conventional cell."], "structure": {"cell": {"a": 6.154, "b": 13.719, "c": 5.615}, "sites": [["Rb", "4g", 0, 0.25, 0.2308], ["Cu", "4c", 0, 0, 0], ["Mg", "4b", 0.25, 0, 0.5], ["S", "8m", 0, 0.1069, 0.7218]], "relaxed_in": "r²SCAN+rVV10", "starting_structure": "a calculated one from the Alexandria database"}, "values": {"band_gap_eV": 3.42, "gap_type": "direct", "valence_top_at": "zone-boundary point k = (0, 1, 0)", "conduction_bottom_at": "zone-boundary point k = (0, 1, 0)", "least_direct_gap_eV": 3.42, "band_gap_with_spin_orbit_eV": 3.41}, "ground_state": {"method": "r²SCAN+rVV10", "program": "dft", "energy_above_hull_meV_per_atom": 12, "band_gap_eV": 2.49, "magnetic_order": "none"}, "notes_on_the_results": {"notes": ["The valence bands are as high at Γ, to within 0.01 eV.", "The gap with spin–orbit coupling is HSE06's, less the 0.01 eV that the coupling takes from the gap in r²SCAN on this structure.", "The remaining notes are on the crystal's structure and ground state.", "The crystal's relaxation began in space group P2/c with 10 atoms in the primitive cell, and ended within 0.03 Å of the higher symmetry of space group Cmme."]}, "run_times": {"this_property": ["HSE06 single point with band energies (10 atoms, 40 k-points, bands at 3 k-points): 12 s on 16 vCPUs (Intel Xeon).", "r²SCAN single point, 2 runs (10 atoms): 7 s (36 k-points) and 20 s (160 k-points) on 4 vCPUs (Intel Xeon).", "r²SCAN single point with band energies (10 atoms, 36 k-points, bands at 106 k-points): 10 s on 16 vCPUs (Intel Xeon).", "r²SCAN single point with band energies (10 atoms, 36 k-points, bands at 33 k-points): 14 s on 4 vCPUs (Intel Xeon).", "r²SCAN+SOC single point with band energies (10 atoms, 36 k-points, with a search for the band edges over many further k-points): 10 s on 16 vCPUs (Intel Xeon).", "Together these used 11 vCPU-minutes.", "Of these, the runs added for a study of the band edges with spin–orbit coupling (methods run: r²SCAN, r²SCAN+SOC) used 8.1 vCPU-minutes.", "A calculation may also rest on runs that weren't added for it."]}}